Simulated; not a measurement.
{"formula": "CaGeN2", "space_group": "I-42d", "property": "relaxed structure and formation energy", "method": {"name": "r²SCAN", "program": "dft", "known_error": "On compounds other than oxides and halides in our tests, it missed measured formation enthalpies by 0.06 eV per atom and volumes by 1.6% on average. Its competing phases and elements may have used any of our builds. Put on one zero, their energies agreed within 0.13 meV per atom in nine of ten, but about one magnetic run in fifty ended in another state."}, "notes": ["A learned potential took the relaxation's first steps, and DFT finished it. No distortion of lower symmetry was looked for, except any that an order of spins or orbitals brings, so the crystal may be unstable against one.", "The hull is built from a list of measured and predicted phases of these elements, in the same method. Most of those were relaxed by a learned potential and then loosely by DFT, which in a few left the potential's cell as it was.", "The formation energy is relative to fcc Ca, diamond Ge and N₂ molecules.", "A real form can lie above another if it is made at high pressure or temperature. DFT can also misrank two forms, as r²SCAN puts rutile above anatase, and hcp Co above bcc.", "The gap in r²SCAN is typically 20 to 30% too narrow, by our tests."], "structure": {"cell": {"a": 5.419, "c": 7.157}, "sites": [["Ca", "4a", 0, 0, 0], ["Ge", "4b", 0, 0, 0.5], ["N", "8d", 0.3295, 0.25, 0.125]], "relaxed_in": "r²SCAN", "before_relaxation": {"source": "a calculated one from the Materials Project", "space_group": "I-42d", "cell": {"a": 5.433, "c": 7.158}, "sites": [["Ca", "4a", 0, 0, 0], ["Ge", "4b", 0, 0, 0.5], ["N", "8d", 0.33, 0.25, 0.125]]}}, "values": {"formation_energy_eV_per_atom": -0.8, "energy_above_hull_meV_per_atom": 7, "cohesive_energy_eV_per_atom": 4.68, "band_gap_eV": 3.35, "gap_is_direct": true, "least_direct_gap_eV": 3.35, "density_g_per_cm3": 4.45, "volume_Å3_per_atom": 13.14, "magnetic_order": "none", "dimensions_of_bonding": 3, "is_polar": false, "nearest_neighbours_Å": {"Ge–N": 1.87, "Ca–N": 2.41}, "neighbours": {"Ca": "8 N (4 at 2.41 and 4 at 3.15 Å)", "Ge": "4 N at 1.87 Å [GeN₄ tetrahedron, angles 103 to 123°]", "N": "2 Ge at 1.87 Å (121° apart) and 4 Ca (2 at 2.41 and 2 at 3.15 Å)"}, "shortest_distances_of_other_pairs_Å": {"Ca–Ca": 3.25, "Ca–Ge": 3.25, "Ge–Ge": 3.25}, "lowest_mixture_of_other_formulas": [{"formula": "Ca5Ge2N6", "space_group": "C2/m", "share_of_atoms": 0.65, "formation_energy_eV_per_atom": -0.936, "structure_is_by_analogy": true}, {"formula": "Ge3N4", "space_group": "P6_3/m", "share_of_atoms": 0.35, "formation_energy_eV_per_atom": -0.164, "structure_is_from": "the Materials Project"}], "energy_above_that_mixture_meV_per_atom": -134}, "notes_on_the_results": {"notes": ["Through its 8 N, Ca shares faces with 4 Ca, edges with 6 Ge, and corners with 12 Ca and 4 Ge. Through its 4 N, Ge shares edges with 6 Ca, and corners with 4 Ca and 4 Ge (Ge–N–Ge 121°).", "The crystal lies 7 meV per atom above another structure of this formula, one from our own calculations in space group Pca2_1. That structure has a formation energy of −0.807 eV per atom and 13.5 Å³ per atom, and is listed with 16 atoms in its primitive cell. On its own mesh of k-points, that structure's gap is 3.1 eV in r²SCAN.", "The relaxed crystal is itself among the listed phases, one from the Materials Project, and the Materials Project or the COD lists a sample in its space group.", "No moments survive from a start with parallel spins.", "The band gap is direct, at Γ."]}, "run_times": {"relaxation_and_ground_state": ["r²SCAN single point, 2 runs (8 atoms): 7 s (5×5×5 k-mesh, spin-polarised) and 7 s (7×7×7 k-mesh) on 4 vCPUs (Intel Xeon).", "r²SCAN relaxation (8 atoms, 5×5×5 k-mesh, 5 steps): 7 s on 4 vCPUs (Intel Xeon).", "r²SCAN single point with band energies, 2 runs (8 atoms, 5×5×5 k-mesh): 5 s (bands at 3 k-points) and 9 s (bands at 59 k-points) on 4 vCPUs (Intel Xeon).", "Together these used 2.3 vCPU-minutes."]}}